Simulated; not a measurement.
{"formula": "AgIn2AsSe2", "space_group": "I-4m2", "property": "Bader charges", "method": {"name": "r²SCAN+rVV10, with Bader's analysis of the density", "program": "our DFT code", "known_error": "In our tests on over 100 crystals, our DFT code's and VASP's mean charges of an element differed by 0.01 e in the median, and by about 0.3 e at most, in perchlorates, where our DFT code's match a calculation with all the electrons."}, "notes": ["A Bader charge is not an oxidation state: in a salt it's usually smaller, and in an alloy it also counts how the atoms share the space.", "Our own script averages the atoms' charges, and gives any maximum of the density on a bond between two like atoms of a non-metal or metalloid to those atoms.", "The remaining notes are on the crystal's structure and ground state.", "r²SCAN+rVV10 puts Cu's and Ag's filled d levels too high, so such a compound's gap is typically 0.6 to 1.1 eV too narrow, and can close."], "values": {"mean_charges_e": {"Ag": 0.32, "In": 0.99, "As": -0.83, "Se": -0.74}, "mean_basin_volumes_Å3": {"Ag": 23.9, "In": 22.4, "As": 32.4, "Se": 32.9}}, "structure": {"cell": {"a": 4.247, "c": 18.492}, "sites": [["Ag", "2a", 0, 0, 0], ["In", "4e", 0, 0, 0.3327], ["As", "2c", 0, 0.5, 0.25], ["Se", "4f", 0, 0.5, 0.5841]], "relaxed_in": "r²SCAN+rVV10", "starting_structure": "a calculated one, made by putting other elements into a structure from the Materials Project or the Crystallography Open Database and relaxing it with the learned potential PET-OMat"}, "ground_state": {"method": "r²SCAN+rVV10", "program": "our DFT code", "energy_above_hull_meV_per_atom": 15, "magnetic_order": "none"}, "run_times": {"this_property": ["Our DFT code, r²SCAN+rVV10 single point with Bader charges (6 atoms, 512 k-points): 30 s on 4 vCPUs (AMD EPYC)."]}}